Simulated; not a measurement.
{"formula": "Sr2MgWO6", "space_group": "C2/m", "property": "band gap", "method": {"name": "HSE06, without phonons or spin–orbit coupling, but for the values that name the coupling", "program": "dft"}, "notes": ["HSE06's band edges were sought on its k-mesh, at points where the ground state's bands lie at or near their edges, and where its own levels pointed to a narrower gap. So a place that symmetry doesn't fix is usually taken from those bands, and is only rough.", "The change that spin–orbit coupling makes to the gap is from HSE06 made self-consistent with it.", "Coordinates of k are in the reciprocal axes of the conventional cell."], "structure": {"cell": {"a": 9.676, "b": 5.587, "c": 5.618, "beta": 125.43}, "sites": [["Sr", "4i", 0.2502, 0, 0.7478], ["Mg", "2a", 0, 0, 0], ["W", "2d", 0, 0.5, 0.5], ["O", "4i", 0.2593, 0, 0.2106], ["O", "8j", 0.0253, 0.2582, 0.2852]], "relaxed_in": "r²SCAN", "starting_structure": "a calculated one from the Alexandria database"}, "values": {"band_gap_eV": 4.48, "gap_type": "indirect, but nearly direct", "valence_top_at": "near k = (0.5, 0, 0)", "conduction_bottom_at": "zone-boundary point k = (1, 0, 0)", "least_direct_gap_eV": 4.49, "least_direct_gap_at": "zone-boundary point k = (1, 0, 0)", "band_gap_with_spin_orbit_eV": 4.46, "least_direct_gap_with_spin_orbit_eV": 4.47}, "measured": ["Measured on Sr2MgWO6 (I4/m): optical gap 3.6 eV (onset of absorption, approximate).", "Measured on Sr2MgWO6 (I4/m): optical gap 3.6 eV (at room temperature, from the onset of optical absorption).", "Measured on Sr2MgWO6 (phase not stated): optical gap 3.6 eV (absorption onset, approximate)."], "ground_state": {"method": "r²SCAN", "program": "dft", "energy_above_hull_meV_per_atom": 0, "band_gap_eV": 3.45, "band_gap_with_spin_orbit_eV": 3.43, "magnetic_order": "none"}, "notes_on_the_results": {"on_the_method": {"known_error": "In our tests on 35 oxides of early transition metals to which it gave over 4 eV, HSE06's gap was always wider than the measured one, mostly an edge of absorption, by 1.0 eV on average."}}, "run_times": {"this_property": ["HSE06 single point with band energies, 2 runs (10 atoms): 11 s (3×3×3 k-mesh, bands at 3 k-points) and 12 s (48 k-points, bands at 8 k-points) on 16 vCPUs (AMD EPYC).", "HSE06+SOC single point with band energies (10 atoms, 3×3×3 k-mesh, bands at 3 k-points): 29 s on 16 vCPUs (AMD EPYC).", "Together these used 14 vCPU-minutes."]}}